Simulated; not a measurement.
{"formula": "Ag2IrF8", "space_group": "C2/m", "property": "phonon spectrum", "method": {"name": "harmonic phonons by finite displacements in r²SCAN+rVV10", "program": "Our DFT code for the forces and phonopy 4.13 for the interpolation, with our own scripts for the force constants and sums", "known_error": "In our tests of r²SCAN, 11 of 136 crystals with a measured structure had an imaginary mode, and in 7 crystals whose lowest mode was at 20i to 73i cm⁻¹, VASP's lay within 9 cm⁻¹ of it."}, "notes": ["The force constants are from frozen waves at 6 distinct wavevectors, on a superlattice that is at least 8 Å across. The softest waves were calculated again with more k-points.", "The electrons are smeared by 0.15 eV, which weakens any anomaly that comes from the Fermi surface.", "The zone's boundary is listed only where a wave doubles the cell.", "The k-points can move a metal's low modes far: in our tests a denser mesh raised one by half in one metal, and made a large imaginary one real in another.", "The spectrum is that of this magnetic state, and weak moments that the real metal lacks could hide an instability.", "The dispersion's lines are in the reciprocal axes of the conventional cell, and run from Γ up to the wave that doubles the primitive cell. A point with * is interpolated, which is least sure for the lowest branches, and can make a real mode imaginary. On a superlattice under 10 Å across, a low mode with * can be off by half or more, as one was in our test of HfVGe.", "A negative frequency is an imaginary one.", "Wavevectors q are in the reciprocal axes of the conventional cell.", "The values leave out spin–orbit coupling.", "The remaining notes are on the crystal's structure and ground state.", "Without a U, r²SCAN+rVV10 can turn an insulating oxide or halide with moments into a metal.", "The magnetic orders were compared without spin–orbit coupling, which is strong on Ir, and can change which is lowest.", "r²SCAN+rVV10 can give a metal moments that are too large, or that the real one lacks, and can choose the wrong order."], "caution": "Some of these results are doubtful; see the notes after them.", "structure": {"cell": {"a": 9.27, "b": 7.58, "c": 4.416, "beta": 83.03}, "sites": [["Ag", "4i", 0.3634, 0, 0.2759], ["Ir", "2a", 0, 0, 0], ["F", "4i", 0.1242, 0, 0.3154], ["F", "4i", 0.3978, 0, 0.7649], ["F", "8j", 0.1213, 0.1795, 0.8133]], "relaxed_in": "r²SCAN+rVV10", "starting_structure": "a calculated one from the Alexandria database"}, "values": {"has_imaginary_modes": true, "most_imaginary_frequency_cm-1": -65, "most_imaginary_at": "q = (0, 0, 1/2)", "highest_frequency_cm-1": 631, "optical_frequencies_at_gamma_cm-1": [28, 37, 82, 93, 98, 100, 107, 137, 149, 149, 165, 198, 218, 225, 229, 237, 270, 273, 274, 296, 335, 336, 351, 362, 462, 582, 590, 604, 610, 616], "frequencies_at_zone_boundary_cm-1": {"q = (0, 0, 1/2)": [-65, 27, 44, 53, 78, 95, 100, 116, 117, 121, 150, 154, 158, 159, 165, 180, 199, 223, 230, 236, 242, 251, 265, 283, 300, 313, 378, 405, 551, 597, 601, 617, 618], "q = (1, 0, 1/2)": [-65, 32, 44, 60, 77, 94, 106, 113, 117, 119, 152, 153, 157, 157, 159, 178, 196, 219, 225, 241, 247, 253, 260, 285, 294, 309, 377, 378, 539, 604, 604, 612, 621], "q = (1/2, 1/2, 1/2)": [-61, 46, 70, 73, 77, 81, 94, 106, 114, 120, 134, 149, 153, 161, 168, 185, 198, 226, 237, 240, 250, 268, 271, 275, 286, 303, 379, 392, 544, 600, 605, 615, 620], "q = (1, 0, 0)": [4, 20, 21, 25, 37, 80, 97, 101, 108, 110, 133, 143, 154, 167, 188, 217, 232, 241, 245, 265, 268, 269, 292, 334, 336, 351, 362, 424, 570, 586, 598, 629, 630], "q = (1/2, 1/2, 0)": [17, 20, 61, 65, 68, 74, 74, 85, 85, 119, 129, 135, 146, 162, 193, 215, 230, 244, 257, 266, 270, 272, 285, 328, 335, 356, 362, 441, 575, 589, 603, 614, 631]}, "dispersion_cm-1": {"(ζ, 0, 0)": {"ζ = 0": [0, 0, 0, 28, 37, 82, 93, 98, 100, 107, 137, 149, 149, 165, 198, 218, 225, 229, 237, 270, 273, 274, 296, 335, 336, 351, 362, 462, 582, 590, 604, 610, 616], "ζ = 1/2*": [12, 13, 26, 42, 62, 67, 84, 102, 104, 123, 129, 133, 146, 167, 195, 218, 231, 244, 252, 264, 270, 273, 284, 328, 335, 356, 362, 442, 573, 589, 600, 623, 624], "ζ = 1": [4, 20, 21, 25, 37, 80, 97, 101, 108, 110, 133, 143, 154, 167, 188, 217, 232, 241, 245, 265, 268, 269, 292, 334, 336, 351, 362, 424, 570, 586, 598, 629, 630]}, "(0, ζ, 0)": {"ζ = 0": [0, 0, 0, 28, 37, 82, 93, 98, 100, 107, 137, 149, 149, 165, 198, 218, 225, 229, 237, 270, 273, 274, 296, 335, 336, 351, 362, 462, 582, 590, 604, 610, 616], "ζ = 5/12*": [-9, 14, 22, 60, 68, 77, 82, 83, 94, 108, 137, 144, 154, 160, 193, 215, 230, 231, 240, 270, 274, 274, 295, 335, 335, 350, 362, 447, 577, 589, 602, 619, 624], "ζ = 1/2*": [-8, 16, 22, 64, 72, 74, 81, 82, 94, 109, 137, 144, 154, 160, 191, 215, 230, 233, 241, 270, 273, 274, 295, 335, 335, 350, 362, 442, 575, 589, 601, 621, 626], "ζ = 1": [4, 20, 21, 25, 37, 80, 97, 101, 108, 110, 133, 143, 154, 167, 188, 217, 232, 241, 245, 265, 268, 269, 292, 334, 336, 351, 362, 424, 570, 586, 598, 629, 630]}, "(0, 0, ζ)": {"ζ = 0": [0, 0, 0, 28, 37, 82, 93, 98, 100, 107, 137, 149, 149, 165, 198, 218, 225, 229, 237, 270, 273, 274, 296, 335, 336, 351, 362, 462, 582, 590, 604, 610, 616], "ζ = 1/4*": [-20, -12, 35, 68, 68, 71, 89, 101, 102, 125, 125, 137, 152, 156, 189, 225, 230, 231, 238, 257, 270, 276, 277, 294, 305, 321, 368, 434, 564, 595, 606, 611, 618], "ζ = 1/2": [-65, 27, 44, 53, 78, 95, 100, 116, 117, 121, 150, 154, 158, 159, 165, 180, 199, 223, 230, 236, 242, 251, 265, 283, 300, 313, 378, 405, 551, 597, 601, 617, 618]}}, "density_of_states": {"bin_width_cm-1": 40, "percent_of_modes": [4, 10, 13, 13, 4, 9, 13, 7, 4, 3, 2, 0, 0, 2, 4, 9], "percent_imaginary": 1.9}, "mean_frequency_cm-1": null, "zero_point_energy_meV_per_atom": null, "vibrational_entropy_J_per_K_mol_atoms": null, "isochoric_heat_capacity_J_per_K_mol_atoms": null}, "ground_state": {"method": "r²SCAN+rVV10", "program": "our DFT code", "energy_above_hull_meV_per_atom": 42, "magnetic_order": "ferromagnetic", "kind_of_order_is_decided_in_this_method": false}, "notes_on_the_results": {"notes": ["There are imaginary modes at 3 of the 6 wavevectors that were calculated. The lowest calculated mode is 65i cm⁻¹ at q = (0, 0, 1/2). It has 99% of its kinetic energy on F. F moves furthest. So in r²SCAN the crystal would distort at 0 K, but that functional can invent such a mode in a magnetic metal. In our test it gave a stable ferromagnet (hcp Co) a mode of about 250i cm⁻¹ in two codes, where PBEsol has a real one at 266 cm⁻¹.", "The sums over the modes don't count as values, since they need every mode to be real. With every imaginary mode, which is 1.9% of all, taken as a real one of the same size, the sums over the zone give a mean frequency of 248 cm⁻¹, a zero-point energy of 46.1 meV per atom, and at 298 K an entropy of 30.2 and a heat capacity of 21.4 J/(K·mol of atoms). The lowest gap in the spectrum runs from 462 to 539 cm⁻¹.", "It's calculated as a metal, without LO–TO splitting, so if the real crystal has a gap, the top of each band of modes may be too low.", "The forces are those of its calculated ferromagnetic order at 0 K.", "The remaining notes are on the crystal's structure and ground state.", "The magnetic order is undecided, since the lowest states are too close to rank with confidence.", "Spin–orbit coupling takes the ground state's density of states at the Fermi level from 0.44 to 0.54 per eV per atom."]}, "run_times": {"this_property": ["Our DFT code, r²SCAN+rVV10 single point, 115 runs (spin-polarised): from 23 s (11 atoms, 432 k-points) to 4.0 min (22 atoms, 480 k-points) on 16 vCPUs, summing to 3.3 h.", "phonopy, phonon spectrum and thermal properties from given force constants (11 atoms): 2 s on 4 vCPUs (AMD EPYC).", "phonopy, phonon density of states from given force constants (11 atoms): 1 s on 4 vCPUs (AMD EPYC).", "phonopy, phonon dispersion from given force constants (11 atoms): 2 s on 4 vCPUs (AMD EPYC).", "Together these used 52 vCPU-hours."]}}